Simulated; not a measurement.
{"subject": "β-Ga₂O₃ with Nb on 1.67% of the Ga sites (6.3×10²⁰ cm⁻³)", "series": ["Dopants on 1.67% of the Ga sites of β-Ga₂O₃ (6.3×10²⁰ cm⁻³)", "Nb on Ga in β-Ga₂O₃"], "host": {"name": "β-Ga₂O₃", "space_group": "C2/m", "conventional_vectors_ang": {"a": [12.256, 0.0, 0.005], "b": [0.0, 3.04, 0.0], "c": [-1.389, 0.0, 5.641]}, "about": "Its lattice was relaxed beforehand in our DFT code, with r²SCAN.", "conduction_edge_at": "Γ", "valence_edge_at": "a point 0.70 Å⁻¹ from Γ"}, "cell": {"about": "One neutral dopant in a periodic cell with the undoped lattice, so the dopants form an ordered array, all of them substitutional, with no pairs, clusters or compensating defects. It doesn't show whether so much can be dissolved, or how much of it would be active in a real sample. In particular, one neutral dopant can't form a negative DX centre by taking another's electron.", "formula": "Ga59O90Nb", "nearest_dopants_apart_ang": 12.1, "vectors_ang": [[7.517, 7.599, -5.638], [7.517, -7.599, -5.638], [-10.868, 0.0, -5.646]]}, "structure": {"method": "r²SCAN in VASP 6.6.1 (our patched build), on a k-mesh of 3×3×3, through Γ, with our own optimiser. PBEsol first relaxed 12 starts with no symmetry in a cell of 60 atoms: the dopant on each of the 2 distinct sites, and on the best one or two, with its neighbours moved out or in, with a bond broken in either of two ways, and shaken. r²SCAN then relaxed the lowest few there, each with the symmetry that it nearly had, and the best once more with no symmetry and a bond stretched. That search was repeated in a cell of 30 atoms, where free electrons cost more, and its best form, if new, was tried too. The lowest, and up to five others that might be lower at this concentration, were then relaxed in this cell. A form with less symmetry is taken only if it's lower by about 0.03 eV. In r²SCAN, a dopant whose valence differs from the replaced atom's began with a moment, and unless one is given lost it, or was lower without it. A hybrid's own relaxation, which wasn't run, might trap a carrier that this leaves free.", "known_error": "The search can miss a lower form for a dopant with two or more spare electrons. ", "site": "Ga 4i, beside 6 O", "point_group": "m", "keeps_the_site's_symmetry": true, "dopant's_move_ang": 0.05, "bonds_ang": ["O 1.971", "O 2.013", "O 2.013", "O 2.058", "O 2.155", "O 2.155"], "moment_bohr_magnetons": 1.07, "the_replaced_atom's_bonds_ang": ["O 1.938", "O 1.945", "O 1.945", "O 2.012", "O 2.073", "O 2.073"], "atoms_near_the_dopant_ang": ["Nb 0.000 0.000 0.000", "O 1.948 0.000 0.300", "O -0.370 1.604 1.158", "O -0.371 -1.604 1.158", "O -1.934 0.000 -0.705", "O 0.147 -1.600 -1.436", "O 0.147 1.600 -1.436", "Ga -0.015 3.119 -0.053", "Ga -0.015 -3.119 -0.053", "Ga -1.765 -1.559 -2.158", "Ga -1.765 1.559 -2.158", "O 1.078 0.000 3.134", "Ga 0.087 1.543 2.956", "Ga 0.087 -1.543 2.956", "Ga -3.310 0.000 0.597", "Ga 2.956 -1.564 0.597", "Ga 2.956 1.564 0.597", "O 2.452 0.000 -2.427", "Ga 1.485 -1.534 -2.762", "Ga 1.485 1.534 -2.762", "O -1.376 0.000 -3.253", "O 1.894 3.042 0.305", "O 1.894 -3.041 0.305", "O -2.748 0.000 2.345", "O -1.919 3.042 -0.735", "O -1.919 -3.042 -0.735"], "other_forms": [{"energy_over_it_eV": 0.65, "site": "Ga 4i, beside 4 O", "point_group": "m", "keeps_the_site's_symmetry": true, "dopant's_move_ang": 0.35, "bonds_ang": ["O 1.865", "O 1.916", "O 1.974", "O 1.974"], "moment_bohr_magnetons": 1.0}]}, "lattice_strain": {"method": "r²SCAN in VASP 6.6.1 (our patched build): the doped cell's stress, less the undoped cell's and corrected for the plane waves' cutoff and the forces left on its atoms, over the host's stiffness. This is the strain that would free the cell, to first order, averaged over the dopant's orientations. It includes the free carriers' own effect. The bands below are at the undoped lattice, and the gap's further change is the undoped host's under this strain, in r²SCAN.", "known_error": "Against measured lattices, for 17 dopants in Si, Ge, diamond, GaAs, GaSb and two oxides, the median error in the strain over the dopants' density was 0.25 Å³, or 9%, with every sign right, which passed our check. In those oxides, Nb's in SrTiO₃ was 1% too large, and Sn's in In₂O₃ 37% too small. It has no layered host. ", "mean_linear_strain_percent": 0.265, "by_axis_percent": {"along a": 0.233, "along b": 0.341, "normal to a and b": 0.221}, "linear_strain_over_the_dopants'_density_ang3": 4.17, "gap's_further_change_eV": -0.063}, "bands": {"method": "Each method is a self-consistent run in VASP 6.6.1 (our patched build) on the structure above, with a Gaussian smearing of 0.08 eV and no spin–orbit coupling. Our own script unfolds its orbitals by projecting them on the host's Bloch states. A doped cell's band edge is where most of the weight of the host's edge state has gone, so the dopant's own states may lie in the gap beyond it. Where the dopant splits degenerate states, an edge or valley is the mean of those that fold onto one k-point of the cell. Changes are from the same cell with no dopant, and an edge's own shift is against the mean potential at the cores of the host's atoms beyond the dopant's neighbours. A share on an atom is that of the weight within all the atoms' spheres. Carriers count as free where over half of their orbital (or 35%, if that gives a whole number of them) lies on the host's few states nearest the edge, or nearly all on its nearest dozen, and the edge itself holds some. Two filled orbitals that share one such state evenly count as one. The plane waves reach 430 eV, with the PAW files Ga_d_GW, Nb_sv and O_GW. The undoped host's Fermi surface for that many carriers comes from fine k-meshes of its primitive cell, in the same method, at 0 K, and gives the rigid bands' values. The unfolded band's shift and slope at one pair of k-points then give the values with the dopant, and those with the same carriers in a uniform background in its place. Those points lie away from the array's Bragg planes, on HSE06's surface for the nearest of 0.5, 1, 2 or 3 carriers in the cell. An ordered array also slows an orbital just by mixing in the host's states that it folds nearby, as a random alloy wouldn't. So the slope is divided by that which the same mixture of up to 14 of the nearest would have in the rigid bands. The Fermi level and the edges keep the array's repulsion between those states, except among nearly level ones, whose mean is taken. The optical mass is ne²/ε₀ωp², with ωp unscreened, so a measured plasma edge lies lower by about √ε∞. It has no enhancement by phonons. None of these functionals has the carriers' dynamical screening, which narrows a real doped crystal's gap, and only the hybrid has part of their exchange. The absorption edge is the lowest vertical transition that the carriers don't block, whether or not it's allowed, with no excitons or band tails. The band that holds no carriers is taken to shift as its edge does. The array folds host states near the conduction edge onto each other, and the dopant's self-consistent potential mixes them. The scattering potential is the root-mean-square matrix element between those that first become nearly level, about 0.92 eV from the edge and 0.56 Å⁻¹ apart, times the cell's volume. Where a second band is nearly level at the same wavevector, the mean includes the element with it too, which may be zero by symmetry. In the Born approximation the rate of scattering between them goes as its square. It isn't a mobility, and says nothing of scattering between other states. It's left out where the dopant mixes them strongly with further levels. Levels are from the doped cell's valence edge, and their ranges are over the k-points that were run. The dopant's own are the states with over a quarter of their weight on it, within the energies that were looked at.", "known_error": "The masses missed our check against measured plasma energies: for 10 pairs of host and dopant, HSE06's median error was 32%, and the meta-GGAs' 19 to 34%. In HSE06, Mo in In₂O₃ got no mass, and counts as a miss. P in Ge was within 1%, Sn in In₂O₃ about 10% too light, C in GaAs 45% too heavy, and Nb in SrTiO₃ 65% too light. Two labs' masses for Al in ZnO themselves differ by a factor of 1.8. The rise of the absorption edge, or of the Fermi level over the valence edge, missed our check: for 10 donors in oxides and GaN, HSE06's was always above the measured one, by a median of 0.24 eV, or 82%, and the meta-GGAs' by 0.23 to 0.29 eV. It had the right order in 39 of the 41 pairs of one lab's samples that differ by over 0.05 eV. The gap's narrowing by carriers missed our check: for Si in β-Ga₂O₃ and Zn in GaAs, HSE06 gave only about 12% of that inferred from measurements, and the meta-GGAs about 5%. Which of a dopant's carriers are bound, and its own levels, weren't checked against measurements, and one dopant in a cell can't be a mixture of charge states. Mo on 6.25% of In₂O₃'s In sites has no free electrons here in HSE06, though measured Mo-doped films have 2 to 5×10²⁰ cm⁻³. In our tests on F in ZnO and Al in Si, a cutoff of 620 eV with finer grids moved the meta-GGAs' change of gap, Fermi level and mass by at most 1%. For Al in 54 atoms of Si, a finer k-mesh moved HSE06's by 3%, 1% and under 1%. The array's shape matters. For 147 dopants in two shapes of cell, scaled to one concentration, r²SCAN's change of gap differed by a median of 0.012 eV (28% of it), and for one in ten by over 0.04 eV, or more than its own size. Between two shapes of cell, for 120 donors and acceptors in r²SCAN, the dopant's effect on the Fermi level differed by a median of 0.006 eV (2% of its depth), and for one in ten by over 0.04 eV (9%). Its effect on the mass differed by under 4% of the mass for nine in ten. ", "r²SCAN, a meta-GGA": {"k_mesh": "3×3×3, through Γ", "spin": "It was started with a moment, and the array's moments are all parallel. An edge's level is the two spins' mean.", "outcome": "States that aren't host-like lie at the Fermi level and pin it, so each dopant gives about 0.84 free electrons to the host's conduction band, or 5.3×10²⁰ cm⁻³. That is our estimate of what the band holds once it has one Fermi level with those states, whose own levels are held fixed. The run's coarse k-mesh counts 0.94. It's more sensitive still to the dopant's bonds, which are r²SCAN's in every method. ", "moment_bohr_magnetons": {"cell": 1.07, "in_the_dopant's_sphere": 0.83, "in_its_neighbours'": 0.0}, "undoped_gap_eV": 2.964, "gap_change_eV": 0.056, "conduction_edge": {"shift_eV": 0.027, "weight_kept_percent": 95, "on_the_dopant_percent": 2.0, "minority_spin_over_majority_eV": -0.004}, "valence_edge": {"shift_eV": -0.029, "weight_kept_percent": 97, "on_the_dopant_percent": 0.0, "minority_spin_over_majority_eV": 0.002}, "free_electrons": {"with_the_dopant": {"fermi_level_above_the_conduction_edge_eV": 0.761, "fermi_level_above_the_valence_edge_eV": 3.782, "absorption_edge's_rise_eV": 0.817}, "undoped_with_rigid_bands": {"fermi_level_above_the_conduction_edge_eV": 0.761, "absorption_edge's_rise_eV": 0.762, "optical_mass_in_electron_masses": 0.376, "optical_mass_by_axis": {"along a": 0.383, "along b": 0.377, "normal to a and b": 0.368}, "unscreened_plasma_energy_eV": 1.4, "states_at_the_fermi_level_per_eV_cm3": 1.3e+21}, "rigid_bands'_change_with_spin_orbit_coupling": {"fermi_level's_depth_eV": 0.0, "optical_mass_percent": 0}}, "impurity_bands_in_the_gap": [{"spin": "majority", "mean_eV": 2.74, "range_eV": [2.73, 2.74], "filled_percent": 100, "on_the_dopant_percent": 79, "on_its_neighbours_percent": 9, "can_hold_electrons": 1}], "dopant's_own_levels": [{"shell": "d", "lies": "in the gap", "spin": "majority", "mean_eV": 2.74, "range_eV": [2.73, 2.74], "filled_percent": 100, "on_the_dopant_percent": 79}, {"shell": "d", "lies": "in the conduction band", "spin": "majority", "mean_eV": 3.8, "range_eV": [3.79, 3.8], "filled_percent": 7, "on_the_dopant_percent": 76}, {"shell": "d", "lies": "in the conduction band", "spin": "majority", "mean_eV": 3.91, "range_eV": [3.8, 3.99], "filled_percent": 2, "on_the_dopant_percent": 77}, {"shell": "d", "lies": "in the conduction band", "spin": "minority", "mean_eV": 4.56, "range_eV": [4.29, 4.93], "filled_percent": 0, "on_the_dopant_percent": 64}], "energies_looked_at_eV": [-1.2, 6.5], "notes": ["We couldn't follow the unfolded band at the sampled k-points, where the dopant mixes strongly with it or another band crosses it, so it's given no mass, and its Fermi level takes the host's band as rigid beyond the edge."]}, "TASK, a meta-GGA made for band gaps": {"k_mesh": "3×3×3, through Γ", "spin": "It was started with a moment, and the array's moments are all parallel. An edge's level is the two spins' mean.", "outcome": "States that aren't host-like lie at the Fermi level and pin it, so each dopant gives about 0.48 free electrons to the host's conduction band, or 3.0×10²⁰ cm⁻³. That is our estimate of what the band holds once it has one Fermi level with those states, whose own levels are held fixed. The run's coarse k-mesh counts 0.53. It's more sensitive still to the dopant's bonds, which are r²SCAN's in every method. ", "moment_bohr_magnetons": {"cell": 1.47, "in_the_dopant's_sphere": 1.18, "in_its_neighbours'": -0.08}, "undoped_gap_eV": 4.06, "gap_change_eV": 0.054, "conduction_edge": {"shift_eV": 0.031, "weight_kept_percent": 96, "on_the_dopant_percent": 1.3, "minority_spin_over_majority_eV": 0.008}, "valence_edge": {"shift_eV": -0.023, "weight_kept_percent": 99, "on_the_dopant_percent": 0.0, "minority_spin_over_majority_eV": 0.0}, "free_electrons": {"with_the_dopant": {"fermi_level_above_the_conduction_edge_eV": 0.503, "fermi_level_above_the_valence_edge_eV": 4.617, "absorption_edge's_rise_eV": 0.556}, "undoped_with_rigid_bands": {"fermi_level_above_the_conduction_edge_eV": 0.503, "absorption_edge's_rise_eV": 0.503, "optical_mass_in_electron_masses": 0.364, "optical_mass_by_axis": {"along a": 0.375, "along b": 0.364, "normal to a and b": 0.355}, "unscreened_plasma_energy_eV": 1.07, "states_at_the_fermi_level_per_eV_cm3": 1e+21}}, "impurity_bands_in_the_gap": [{"spin": "majority", "mean_eV": 3.79, "range_eV": [3.78, 3.79], "filled_percent": 100, "on_the_dopant_percent": 81, "on_its_neighbours_percent": 9, "can_hold_electrons": 1}], "dopant's_own_levels": [{"shell": "d", "lies": "in the gap", "spin": "majority", "mean_eV": 3.79, "range_eV": [3.78, 3.79], "filled_percent": 100, "on_the_dopant_percent": 81}, {"shell": "d", "lies": "in the conduction band", "spin": "majority", "mean_eV": 4.61, "range_eV": [4.59, 4.62], "filled_percent": 46, "on_the_dopant_percent": 76}, {"shell": "d", "lies": "in the conduction band", "spin": "majority", "mean_eV": 5.02, "range_eV": [5.01, 5.02], "filled_percent": 0, "on_the_dopant_percent": 76}, {"shell": "d", "lies": "in the conduction band", "spin": "majority", "mean_eV": 5.03, "range_eV": [5.02, 5.04], "filled_percent": 0, "on_the_dopant_percent": 80}, {"shell": "d", "lies": "in the conduction band", "spin": "minority", "mean_eV": 6.35, "range_eV": [6.16, 6.65], "filled_percent": 0, "on_the_dopant_percent": 60}], "energies_looked_at_eV": [-1.2, 7.6], "notes": ["We couldn't follow the unfolded band at the sampled k-points, where the dopant mixes strongly with it or another band crosses it, so it's given no mass, and its Fermi level takes the host's band as rigid beyond the edge."]}, "LAK, a meta-GGA made for gaps and bonding": {"k_mesh": "3×3×3, through Γ", "spin": "It was started with a moment, and the array's moments are all parallel. An edge's level is the two spins' mean.", "outcome": "States that aren't host-like lie at the Fermi level and pin it, so each dopant gives about 0.74 free electrons to the host's conduction band, or 4.7×10²⁰ cm⁻³. That is our estimate of what the band holds once it has one Fermi level with those states, whose own levels are held fixed. The run's coarse k-mesh counts 0.82. It's more sensitive still to the dopant's bonds, which are r²SCAN's in every method. ", "moment_bohr_magnetons": {"cell": 1.2, "in_the_dopant's_sphere": 0.93, "in_its_neighbours'": 0.01}, "undoped_gap_eV": 3.245, "gap_change_eV": 0.063, "conduction_edge": {"shift_eV": 0.035, "weight_kept_percent": 97, "on_the_dopant_percent": 1.0, "minority_spin_over_majority_eV": -0.001}, "valence_edge": {"shift_eV": -0.028, "weight_kept_percent": 98, "on_the_dopant_percent": 0.0, "minority_spin_over_majority_eV": 0.001}, "free_electrons": {"with_the_dopant": {"fermi_level_above_the_conduction_edge_eV": 0.671, "fermi_level_above_the_valence_edge_eV": 3.979, "absorption_edge's_rise_eV": 0.734, "optical_mass_in_electron_masses": 0.396, "unscreened_plasma_energy_eV": 1.28}, "undoped_with_rigid_bands": {"fermi_level_above_the_conduction_edge_eV": 0.692, "absorption_edge's_rise_eV": 0.692, "optical_mass_in_electron_masses": 0.371, "optical_mass_by_axis": {"along a": 0.377, "along b": 0.372, "normal to a and b": 0.364}, "unscreened_plasma_energy_eV": 1.32, "states_at_the_fermi_level_per_eV_cm3": 1.2e+21}}, "conduction_band_at_the_level_that_one_electron_for_each_dopant_would_reach": {"slope_over_the_undoped_band's": 0.94, "with_only_the_seven_nearest_put_down_to_the_array": 0.94, "with_the_array's_own_slowing": 0.93, "weight_kept_percent": 93, "on_the_dopant_percent": 5.2, "mostly_in_its_shell": "d", "on_the_replaced_atom_when_undoped_percent": 0.9}, "scattering_potential_for_electrons_eV_ang3": 14.0, "impurity_bands_in_the_gap": [{"spin": "majority", "mean_eV": 2.86, "range_eV": [2.86, 2.87], "filled_percent": 100, "on_the_dopant_percent": 80, "on_its_neighbours_percent": 9, "can_hold_electrons": 1}], "dopant's_own_levels": [{"shell": "d", "lies": "in the gap", "spin": "majority", "mean_eV": 2.86, "range_eV": [2.86, 2.87], "filled_percent": 100, "on_the_dopant_percent": 80}, {"shell": "d", "lies": "in the conduction band", "spin": "majority", "mean_eV": 3.99, "range_eV": [3.98, 4.0], "filled_percent": 18, "on_the_dopant_percent": 77}, {"shell": "d", "lies": "in the conduction band", "spin": "majority", "mean_eV": 4.32, "range_eV": [4.31, 4.33], "filled_percent": 0, "on_the_dopant_percent": 75}, {"shell": "d", "lies": "in the conduction band", "spin": "minority", "mean_eV": 5.07, "range_eV": [4.87, 5.39], "filled_percent": 0, "on_the_dopant_percent": 66}], "energies_looked_at_eV": [-1.2, 6.8]}, "no_result": {"HSE06": "It wasn't run in this cell."}, "agreement": "The methods disagree on the number of free carriers. At the undoped lattice the gap widens in r²SCAN, TASK and LAK."}, "run_times": ["PBEsol relaxation of a doped cell in VASP, 24 runs (30 to 60 atoms): 117 to 1,281 s each on 8 vCPUs (AMD EPYC, Intel Xeon).", "r²SCAN relaxation of a doped cell in VASP, 19 runs (30 to 150 atoms): 662 to 27,621 s each on 32 vCPUs (AMD EPYC, Intel Xeon).", "r²SCAN bands of the doped cell in VASP (150 atoms): 6,242 s on 32 vCPUs (AMD EPYC).", "r²SCAN bands of the undoped cell in VASP (150 atoms): 3,555 s on 32 vCPUs (AMD EPYC).", "r²SCAN bands of the undoped cell with carriers in a uniform background in VASP (150 atoms): 3,243 s on 32 vCPUs (AMD EPYC).", "TASK bands of the doped cell in VASP (150 atoms): 9,429 s on 32 vCPUs (AMD EPYC).", "TASK bands of the undoped cell in VASP (150 atoms): 4,030 s on 32 vCPUs (AMD EPYC).", "LAK bands of the doped cell in VASP (150 atoms): 8,232 s on 32 vCPUs (AMD EPYC).", "LAK bands of the undoped cell in VASP (150 atoms): 3,774 s on 32 vCPUs (AMD EPYC).", "LAK bands of the undoped cell with carriers in a uniform background in VASP (150 atoms): 4,070 s on 32 vCPUs (AMD EPYC).", "r²SCAN stress of the doped cell in VASP (150 atoms): 9,410 s on 32 vCPUs (AMD EPYC).", "r²SCAN stress of the undoped cell in VASP (150 atoms): 4,655 s on 32 vCPUs (AMD EPYC)."]}